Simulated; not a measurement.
{"formula": "Li3Rh2NpSe6", "space_group": "C2/m", "property": "magnetic ground state among collinear orders", "method": {"name": "r²SCAN", "program": "dft", "known_error": "On compounds of Ce, Yb and the actinides in our tests, it told rightly whether a magnet has a net moment or is an antiferromagnet in 29 of 41, and gave moments to 30 of 43 that have no magnetic order."}, "notes": ["The moments are spins alone, and a site's is that within a sphere whose radius is about 0.4 of its atom's shortest bond.", "A label such as Se2 counts that element's sites, in the structure's order.", "The values with spin–orbit coupling rest on a further run, with no atom moved and the spins started along c. All the others leave it out. A small change in an actinide's spin doesn't show that the coupling matters little.", "A partly filled 5f shell has several states in r²SCAN, and a calculation can end in one that is up to 0.1 eV per atom above the lowest, with another gap and another ranking of the magnetic orders.", "The moments on neptunium are the spins alone, without the orbital moment, which opposes the spin and is usually as large or larger. The real moments on neptunium, and their order, may be quite different, or they may vanish.", "The fillings of the 5f orbitals in these states weren't compared, so some of the difference between them may not be a coupling of the spins.", "r²SCAN puts the filled 5f levels of neptunium too high and the empty ones too low, so the real gap may be much wider than r²SCAN's.", "With spin–orbit coupling a gap in r²SCAN is usually too narrow, so it needn't be nearer the real one than the gap without."], "caution": "Some of these results are doubtful; see the notes after them.", "values": {"magnetic_order": "antiferromagnetic", "kind_of_order_is_decided_in_this_method": true, "net_moment_μB_per_formula_unit": 0.0, "site_moments_μB": {"Np": [3.51, -3.51], "Se2": [0.03, -0.03]}, "with_spin_orbit": {"sizes_of_spin_moments_μB": {"Np": 3.35}}, "without_it_on_the_same_k_points": {"sizes_of_spin_moments_μB": {"Np": 3.51}}, "list_of_orders": [{"order": "the ground state's order (spins opposed in 2/3 of the Np–Np pairs at 6.46 Å and none at 6.87 Å)", "energy_meV_per_magnetic_atom": -138}, {"order": "spins opposed in 2/3 of the Np–Np pairs at 6.46 Å and all at 6.87 Å", "energy_meV_per_magnetic_atom": -138}, {"order": "parallel spins", "energy_meV_per_magnetic_atom": 0}, {"order": "spins opposed in none of the Np–Np pairs at 6.46 Å and all at 6.87 Å", "energy_meV_per_magnetic_atom": 67}]}, "structure": {"cell": {"a": 6.485, "b": 11.206, "c": 6.866, "beta": 108.36}, "sites": [["Li", "2a", 0, 0, 0], ["Li", "4g", 0, 0.3395, 0], ["Rh", "4h", 0, 0.167, 0.5], ["Np", "2d", 0, 0.5, 0.5], ["Se", "4i", 0.2064, 0, 0.7354], ["Se", "8j", 0.2359, 0.1869, 0.2669]], "relaxed_in": "r²SCAN", "starting_structure": "a calculated one from the Alexandria database"}, "ground_state": {"method": "r²SCAN", "program": "dft", "energy_above_hull_meV_per_atom": 41}, "notes_on_the_results": {"notes": ["By their coarse meshes of k-points, the list's energies can be several meV off.", "Spins are opposed in 2/3 of the Np–Np pairs at 6.48 Å and in none at 6.87 Å. The spins form alternating (110) layers, 5.4 Å apart. With its spins parallel, the net moment is 4.00 μB per formula unit, which counts the spin outside the spheres too.", "This is the lowest state found from six collinear starts. The list's distances and energies, per Np, are from rougher runs with fewer k-points, on the structure relaxed from parallel spins. With the two compared states relaxed and with the full k-points, this state lies 140 meV per Np below parallel spins. The list leaves out further states, from −4.8 up.", "The ground state's band edges weren't searched for again with spin–orbit coupling, so its gap with that may be too wide."]}}